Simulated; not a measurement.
{"formula": "Sc2Mg3Ag2", "space_group": "C2/m", "property": "orbital make-up of the electronic states", "method": {"name": "r²SCAN, with Löwdin's projections of the states", "program": "our DFT code", "known_error": "In our tests on 61 crystals, our DFT code and VASP agreed within 0.05 eV on a centre and 1 point on a share nine times in ten, but another choice of orbitals often changes a share by 10 to 60% of itself, and typically moves a centre by 0.1 eV, or by 0.3 for an early metal's d and 0.7 for a metal's p."}, "notes": ["Our DFT code projects the states on free atoms' orbitals, made orthogonal by Löwdin's method, and our own script averages over energy, so counts and shares are approximate.", "A shell's centre is the mean energy of the middle 80% of its filled states, over all its element's atoms, and its marks are the means around their 10% and 90% points. Its count includes its share of the bonds, so a formally empty shell has one too.", "Energies are from the Fermi level, and states are counted down to −12 eV, or −17 for Sc 3d. A shell may have gaps between its marks, so its centre is a mean and needn't be a level. Weight in a distant band can pull a mark far out, and the centre too.", "Densities of states are of both spins, and are converged to about 5%, except beside narrow peaks and in dips. Those at the Fermi level are averaged over about 0.1 eV, so beside a steep edge they take in its tail.", "The d shell of Sc is wide enough to take in part of the neighbours' states, so its weight in the filled states and at the Fermi level can be too high."], "caution": "Some of these results are doubtful; see the notes after them.", "structure": {"cell": {"a": 10.639, "b": 3.699, "c": 7.716, "beta": 96.06}, "sites": [["Sc", "4i", 0.3712, 0, 0.6353], ["Mg", "2a", 0, 0, 0], ["Mg", "4i", 0.2991, 0, 0.1407], ["Ag", "4i", 0.0874, 0, 0.6448]], "relaxed_in": "r²SCAN", "starting_structure": "a calculated one from the Alexandria database"}, "values": {"filled_shells": {"Sc 3d": {"electrons_per_atom": 1.9, "centre_eV": -1.35, "lower_mark_eV": -4.8, "upper_mark_eV": -0.2}, "Ag 4d": {"electrons_per_atom": 9.8, "centre_eV": -5.58, "lower_mark_eV": -6.2, "upper_mark_eV": -5.0}}, "states_at_the_fermi_level_per_eV_per_atom": 0.68, "mean_states_per_eV_per_atom_in_ranges_from_the_fermi_level": {"−1.5 to 0 eV": 0.54, "−0.3 to 0 eV": 0.64, "0 to 0.3 eV": 0.78, "0 to 1.5 eV": 0.88}, "shares_at_the_fermi_level_percent": {"Sc 3d": 57, "Ag 4d": 2, "the rest": 41}, "states_at_the_fermi_level_per_eV_per_atom_of_its_element": {"Sc 3d": 1.34, "Ag 4d": 0.045}}, "ground_state": {"method": "r²SCAN", "program": "our DFT code", "energy_above_hull_meV_per_atom": 64, "magnetic_order": "none"}, "notes_on_the_results": {"notes": ["Within 1.5 eV of the Fermi level the density of states, per eV and atom and averaged over about 0.1 eV, is highest (1.23) at +1.45 eV. Within 1.5 eV of the Fermi level it is lowest (0.40) at the lower end of that range.", "The rest of the states lies in shells that aren't named, such as most elements' outer s, or in no orbital, as between the atoms. At the Fermi level it is so large that the named shells are a poor description. Most metals' empty p shells aren't projected on, so their neighbours' counts and shares take in part of that weight.", "The remaining notes are on the crystal's structure and ground state.", "The crystal's relaxation moved far from the starting structure."]}, "run_times": {"this_property": ["Our DFT code, r²SCAN single point with density of states (7 atoms, 500 k-points, 3,249-point k-mesh for the density of states): 26 s on 16 vCPUs (AMD EPYC)."]}}